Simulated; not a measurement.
{"formula": "W2Ir5Pd", "space_group": "Amm2", "property": "plasma frequency and Fermi velocity", "method": {"name": "r²SCAN", "program": "The DFT code and BoltzTraP2 26.3.1", "known_error": "In our tests on 28 metals, its plasma frequencies missed the measured ones by 13% in the median and were mostly too high, most of all in the magnets Fe and FeSn, at 1.7 and 2.6 times the measured."}, "notes": ["BoltzTraP2 interpolated the bands from 754 irreducible k-points. The sums over the Fermi surface are at 300 K, without spin–orbit coupling. The plasma frequency is Drude's, unscreened. All electrons are taken to have one mean free path λ, which isn't calculated. Correlations that make electrons heavier are left out."], "structure": {"cell": {"a": 4.403, "b": 5.528, "c": 9.535}, "sites": [["W", "2a", 0, 0, 0], ["W", "2b", 0.5, 0, 0.3291], ["Ir", "2a", 0, 0, 0.5005], ["Ir", "4d", 0, 0.2483, 0.2499], ["Ir", "4e", 0.5, 0.2467, 0.5793], ["Pd", "2b", 0.5, 0, 0.8328]], "relaxed_in": "r²SCAN", "starting_structure": "a calculated one from the Open Quantum Materials Database"}, "values": {"plasma_frequency_eV": 3.77, "rms_fermi_velocity_1e5_m_per_s": 3.78, "resistivity_times_mean_free_path_1e-16_ohm_m2": 14.2, "lowest_plasma_frequency_eV": 3.57, "highest_plasma_frequency_eV": 4.04, "resistivity_times_mean_free_path_along_best_axis_1e-16_ohm_m2": 13.0, "resistivity_times_mean_free_path_along_worst_axis_1e-16_ohm_m2": 15.9}, "ground_state": {"method": "r²SCAN", "program": "dft", "energy_above_hull_meV_per_atom": 72, "magnetic_order": "none"}, "notes_on_the_results": {"notes": ["The plasma frequency is 4.04 eV along c, 3.70 along b and 3.57 along a, with a root mean square of 3.77. On their own k-mesh, these sums have 0.55 states per eV and atom at the Fermi level.", "The resistivity times λ is 13.0 × 10⁻¹⁶ Ω m² along c, 13.9 along b and 15.9 along a, with a harmonic mean of 14.2."]}, "run_times": {"this_property": ["r²SCAN single point with band energies (8 atoms, 360 k-points, bands at 120 k-points): 26 s on 4 vCPUs (AMD EPYC).", "r²SCAN single point with band energies, 4 runs (8 atoms, 360 k-points): from 16 s (bands at 301 k-points) to 25 s (bands at 754 k-points) on 16 vCPUs (AMD EPYC), summing to 76 s.", "BoltzTraP2, band interpolation and Boltzmann transport, 3 runs (8 atoms, 8 bands): from 5 s (120 irreducible k-points) to 8 s (754 irreducible k-points) on 4 vCPUs (AMD EPYC), summing to 20 s.", "Together these used 23 vCPU-minutes."]}}